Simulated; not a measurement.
{"formula": "CdF2", "space_group": "Fm-3m", "property": "relaxed structure and ground state", "method": {"name": "revPBE", "program": "dft", "in_general": "The crystal is relaxed with density functional theory in a plane-wave PAW code, using revPBE, a GGA functional, with spin. DFT starts from a learned potential's guess (PET-MAD or PET-OMat) where that lies near the starting structure, and from the starting structure too where the guess goes far. A few collinear magnetic orders are tried wherever a moment survives, and the relaxation keeps the starting symmetry unless such an order lowers it. All this is at 0 K, for perfectly ordered crystals, without zero-point energy, spin–orbit coupling, a Hubbard U or long-range dispersion forces."}, "values": {"volume_Å3_per_atom": 14.24, "density_g_per_cm3": 5.85, "formation_energy_eV_per_atom": -2.073, "band_gap_eV": 2.94, "least_direct_gap_eV": 3.54, "magnetic_order": "none"}, "structure": {"cell": {"a": 5.549}, "sites": [["Cd", "4a", 0, 0, 0], ["F", "8c", 0.25, 0.25, 0.25]], "relaxed_in": "revPBE", "starting_structure": "a measured one from the Crystallography Open Database", "before_relaxation": {"space_group": "Fm-3m", "cell": {"a": 5.388}, "sites": [["Cd", "4a", 0, 0, 0], ["F", "8c", 0.25, 0.25, 0.25]]}}, "measured": ["Measured at an unlisted temperature: a = 5.388 Å (Wyckoff, Crystal Structures, volume 1, 1963; COD 9009006). The relaxed volume is 9.2% larger."], "notes_on_the_results": {"notes": ["Relaxed CdF₂: space group Fm-3m, 3 atoms in the primitive cell, 14.24 Å³ per atom, 5.85 g/cm³", "Neighbours: Cd has 8 F at 2.40 Å [CdF₈ cube]. F has 4 Cd at 2.40 Å. The shortest Cd–Cd distance is 3.92 Å.", "Formation energy: −2.073 eV per atom, from hcp Cd (space group P6_3/mmc) and F₂ molecules.", "Magnetism: no moments survive from a start with parallel spins.", "Band gap (revPBE): 2.94 eV, indirect, from W to Γ. The least direct gap is 3.54 eV, at Γ."]}, "run_times": {"this_calculation": ["revPBE single point, 2 runs (3 atoms): 1 s (6×6×6 k-mesh, spin-polarised) and 2 s (1,024 k-points) on 4 vCPUs (Intel Xeon).", "revPBE relaxation (3 atoms, 6×6×6 k-mesh, 5 steps): 2 s on 4 vCPUs (Intel Xeon).", "revPBE single point with band energies, 2 runs (3 atoms, 6×6×6 k-mesh): 3 s (bands at 68 k-points) and 3 s (bands at 15 k-points) on 4 vCPUs (Intel Xeon).", "Together these used 44 vCPU-seconds."]}}